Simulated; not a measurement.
{"formula": "K2ZnTe2", "space_group": "Ibam", "property": "dielectric response", "method": {"name": "r²SCAN perturbation theory for the field, and r²SCAN+rVV10 finite displacements for the vibrations, at 0 K", "program": "dft", "known_error": "In our tests against measurements, in r²SCAN, electronic permittivities of main-group and closed-shell compounds were typically 4% too high (65 crystals), and static ones under 20 were 4% off (85, mostly measured at room temperature)."}, "notes": ["The indices and the reflectance, at normal incidence, hold well below the gap and above the vibrations, and the polarisability is by Clausius and Mossotti's relation. A single permittivity is a mean over directions, and the single index and the reflectance follow from the mean electronic permittivity. The principal indices are listed lowest first, and the birefringence is their spread.", "Tensors have x along a and y in the plane of a and b, and a Born tensor is that of the atom at its site's listed position, with a row for each direction of the field.", "The listed frequencies are harmonic, at Γ and transverse, with each degenerate set given once. Stability away from Γ wasn't calculated.", "The values leave out spin–orbit coupling.", "The remaining notes are on the crystal's structure and ground state.", "The gap in r²SCAN+rVV10 is typically 20 to 30% too narrow, by our tests.", "With spin–orbit coupling a gap in r²SCAN+rVV10 is usually too narrow, so it needn't be nearer the real one than the gap without."], "values": {"static_permittivity": 7.93, "electronic_permittivity": 4.54, "ionic_permittivity": 3.39, "refractive_index": 2.13, "principal_refractive_indices": [2.049, 2.068, 2.269], "birefringence": 0.22, "reflectance_below_the_gap": 0.13, "electronic_polarisability_Å3_per_formula_unit": 22.4, "static_permittivity_tensor": [[7.37, 0, 0], [0, 6.67, 0], [0, 0, 9.75]], "electronic_permittivity_tensor": [[4.2, 0, 0], [0, 4.28, 0], [0, 0, 5.15]], "born_charges_e": [{"site": "K", "mean": 1.13, "tensor": [[1.17, 0.23, 0], [0.06, 1.13, 0], [0, 0, 1.09]]}, {"site": "Zn", "mean": 1.76, "tensor": [[1.27, 0, 0], [0, 1.32, 0], [0, 0, 2.71]]}, {"site": "Te", "mean": -2.01, "tensor": [[-1.8, -0.53, 0], [-0.52, -1.79, 0], [0, 0, -2.45]]}], "infrared_active_frequencies_cm-1": [69, 75, 93, 98, 99, 120, 129, 146, 165, 170], "permittivity_that_each_adds": [0.02, 0.01, 0.34, 0.65, 0.17, 0.61, 0.45, 0.89, 0.09, 0.16], "other_optical_frequencies_cm-1": [50, 58, 69, 74, 81, 90, 92, 104, 106, 106, 118, 118, 123, 138, 140, 142, 190], "highest_polar_longitudinal_frequency_cm-1": 185}, "structure": {"cell": {"a": 7.217, "b": 13.979, "c": 6.883}, "sites": [["K", "8j", 0.1841, 0.359, 0], ["Zn", "4a", 0, 0, 0.25], ["Te", "8j", 0.1959, 0.1076, 0]], "relaxed_in": "r²SCAN+rVV10", "starting_structure": "a calculated one from the Materials Project"}, "ground_state": {"method": "r²SCAN+rVV10", "program": "dft", "energy_above_hull_meV_per_atom": 0, "magnetic_order": "none"}, "notes_on_the_results": {"notes": ["Of the 3.39 that the ions add to the mean permittivity, 0.89 comes from the vibration at 146 cm⁻¹ (kinetic energy 78% Zn and 22% Te), 0.65 from that at 98 cm⁻¹ (80% K and 14% Te) and 0.61 from that at 120 cm⁻¹ (75% K and 24% Te). The lowest vibration that adds 0.1 or more is at 93 cm⁻¹ (76% K and 24% Te), and adds 0.34. The polar vibrations' mean frequency, weighted by what each adds and taken over inverse squares, is 117 cm⁻¹.", "The lowest optical vibration's kinetic energy is 94% Te, and the highest one's 74% Zn and 22% Te.", "The structure's symmetry forbids piezoelectricity."]}, "run_times": {"this_property": ["r²SCAN+rVV10 finite-difference Γ-point phonons with their ground state (10 atoms, 48 k-points): 2.3 min on 4 vCPUs (Intel Xeon 6975P-C).", "r²SCAN DFPT permittivity and Born charges with their ground state (10 atoms, 48 k-points, further k-points of its own for the field's response): 22 s on 4 vCPUs (Intel Xeon 6975P-C).", "Together these used 11 vCPU-minutes."]}}